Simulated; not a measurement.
{"title": "On amorphous HfO₂ with 6.7 F per nm², one Hf atom takes 4 H in exchange for the surface's halide", "sort": "ligand exchange", "process": "A model of a step in thermal atomic layer etching. Materials and reagents are varied systematically, so this pair needn't be a known or workable etch.", "surface": "amorphous HfO₂ with 6.7 F per nm². The reacting atom is one of the top Hf atoms, chosen for its bonds to F. As prepared it has 5 F and 1 O as neighbours, of which 1 F is terminal. But the starting surface here is a rebuilt form that a search found, 0.21 eV below the prepared one in r²SCAN+rVV10, in which the Hf atom has 5 F and 1 O as neighbours. An O and an F beside that atom have traded sites.", "notation": "Each energy is that of its equation's right side less the left, so it's negative where energy is released. What isn't in square brackets is a gas.", "series": [{"series": "On fluorides and fluorinated surfaces, a metal atom takes 4 H in exchange for the surface's halide", "what_changes": "the surface", "here": "amorphous HfO₂ with 6.7 F per nm²"}, {"series": "On surfaces of HfO₂ that end in a halide, a metal atom takes 4 H in exchange for the surface's halide", "what_changes": "the face or the site", "here": "amorphous HfO₂ with 6.7 F per nm²"}, {"series": "On amorphous HfO₂ with 6.7 F per nm², one Hf atom takes 4 of an anionic ligand in exchange for the surface's halide", "what_changes": "the ligand", "here": "H"}, {"series": "On amorphous HfO₂ with 6.7 F per nm², one Hf atom takes one H after another", "what_changes": "their number", "here": 4}, {"series": "On fluorides and fluorinated surfaces, a metal atom takes as many H as its valence", "what_changes": "the surface", "here": "amorphous HfO₂ with 6.7 F per nm²"}], "method": {"slab": "The slab was cut from a glass that the learned potential PET-MAD-S 1.6 quenched from the melt, and that r²SCAN+rVV10 relaxed to zero stress. Its lower part is held, and carries three split water molecules. That potential placed the water, and annealed the slab, and r²SCAN+rVV10 then chose among several forms. The top's F atoms took the places of the hydroxyls from four split water molecules. For this record DFT relaxed all but the 49 held atoms of the slab's 97 (Hf₂₈H₆O₅₅F₈), in a periodic cell of 11.05 by 10.82 Å at 92° (1.19 nm²) that is 32.5 Å high.", "dft": "Plane-wave PAW DFT in our DFT code, with a cutoff of 570 eV (around which the plane waves fade out), the Γ point alone, Gaussian smearing of 0.02 eV and a dipole correction. Each gas is one molecule in a box, at the same cutoff. Structures were converged on r²SCAN+rVV10's own forces, to 0.03 eV/Å unless a doubt says otherwise, by our optimiser, in which a learned potential only chooses the next point. Each energy is then a single point with a search for lower electronic states, magnetic ones included. The values in HSE06-D3(BJ), rev-vdW-DF2, RPBE and ωB97M-V are such single points on r²SCAN+rVV10's structures, and not those methods' own minima or saddles. RPBE has no dispersion term, so can put a state that dispersion binds, as it does a large adsorbed molecule, far too high. The values on a finer k-mesh are single points on the same structures.", "search": "Each changed surface was searched with the potential PET-MAD-S 1.6, learned from r²SCAN without spin, with D3(BJ) added, in 432 to 528 relaxations from random starts, short hot dynamics, ligands placed anew and hops of anions. Only forms in which every ligand is whole and bonded to the reacting atom, and no other metal atom has moved by over 1.6 Å, were counted. Those counts include a deeper search, from new starts and with more moves of anions, for the surface with 3 H on its Hf atom and 3 F fewer, the surface with 4 H on its Hf atom and 4 F fewer and the surface without its Hf atom and 4 F. The vacancy was also searched without the limit on moves, which gained 0.1 eV at most. More starts were then made from these states' forms and their relatives' (with other ligands, or more or fewer, on this slab or a like one), and most were first relaxed and ranked with a second learned potential. Such a start led DFT to the given form of [the starting surface], [the surface with 3 H on its Hf atom and 3 F fewer] and [the surface with 4 H on its Hf atom and 4 F fewer]. This record's counts and times leave out that ranking, and the starts that weren't kept. Molecules' shapes and spins were searched with the learned potential OrbMol-v2. DFT relaxed the lowest one or few of each, and its own lowest is given. A lower form may exist."}, "known_errors": ["This sort missed our check against the temperatures at which chlorosilanes and TiCl₄ begin to etch fluoride powders, which tests only an order. Over 17 cases, the energy of an atom's whole removal from one flat face in r²SCAN+rVV10 put 28 of 38 like pairs (74%) in the measured order, where the mark was 75% and chance gives 50%. Those cases rest on seven slabs, and no other ligand or sort of surface was tested.", "A search with twice the effort and another seed led DFT to a form of one of the changed surfaces over 0.1 eV lower in 11 of 46 repeated cases (by up to 1.33 eV). Those repeats were made without any deeper search. On halides, slabs with 1.5 to 2.1 times the atoms changed 12 cases' energies by 0.076 eV on average (2.1% of their mean size), and by at most 0.22. VASP, on the same structures and where it found the same total moments, changed 26 cases' energies by 0.035 eV on average (1.3% of their mean size), and by at most 0.18. A finer k-mesh changed 24 cases' energies by 0.007 eV on average (0.2% of their mean size), and by at most 0.08.", "With two or more ligands on the atom, one search alone can miss a far lower form. ", "Molecules and crystals passed our check of the changes between like cases, against measured or tabulated enthalpies, which include the vibrations that these energies lack. r²SCAN+rVV10's mean errors, with their shares of the enthalpies' mean size, were 0.17 eV (5%) for 19 sublimations of halides, 0.10 eV (9%) for 13 gaseous dimers and adducts, 0.31 eV (33%) for 9 gas reactions that each exchange two to four F for Cl (half of it from InF₃ alone) and 0.33 eV (35%) for 4 reactions that form gaseous acetylacetonates. In the first two groups its values mostly lie above the enthalpies. On r²SCAN+rVV10's structures the four shares were 4, 8, 50 and 52% in HSE06-D3(BJ); 11, 10, 39 and 46% in rev-vdW-DF2; 43, 42, 41 and 53% in RPBE; 4, 5, 35 and 24% in ωB97M-V.", "Energies are electronic ones, extrapolated to no smearing, with no zero-point, thermal or entropy terms and no spin–orbit coupling. They hold for this slab and coverage, and the slab's size wasn't varied for this case.", "These are differences between minima. No barrier was calculated, nor any decomposition of the ligands, and each gas is the one written molecule, though some would condense or form larger ones."], "doubts": ["This is one patch of 1.2 nm² of one glass, whose sites differ from each other and from other patches'."], "values": [{"quantity": "energy to take up the last ligand from its acid", "definition": "[the surface with 3 H on its Hf atom and 3 F fewer] + H₂ → [the surface with 4 H on its Hf atom and 4 F fewer] + HF", "eV": {"r²SCAN+rVV10": 2.16, "HSE06-D3(BJ)": 1.88, "rev-vdW-DF2": 2.04, "RPBE": 1.88, "ωB97M-V": 2.06, "r²SCAN+rVV10 on a finer k-mesh": 2.17}, "agreement": "The 4 methods with dispersion agree on the sign, and span 0.28 eV, or 13% of r²SCAN+rVV10's value. RPBE, without dispersion, has the same sign as r²SCAN+rVV10."}, {"quantity": "energy for the atom to leave with its ligands", "definition": "[the surface with 4 H on its Hf atom and 4 F fewer] → [the surface without its Hf atom and 4 F] + HfH₄", "eV": {"r²SCAN+rVV10": 5.51, "HSE06-D3(BJ)": 5.5, "rev-vdW-DF2": 4.89, "RPBE": 3.51, "ωB97M-V": 5.46, "r²SCAN+rVV10 on a finer k-mesh": 5.48}, "agreement": "The 4 methods with dispersion agree on the sign, and span 0.62 eV, or 11% of r²SCAN+rVV10's value. RPBE, without dispersion, has the same sign as r²SCAN+rVV10."}, {"quantity": "energy for the atom to leave as its plain halide", "definition": "[the starting surface] → [the surface without its Hf atom and 4 F] + HfF₄", "eV": {"r²SCAN+rVV10": 4.53, "HSE06-D3(BJ)": 4.27, "rev-vdW-DF2": 3.63, "RPBE": 1.97, "ωB97M-V": 4.66, "r²SCAN+rVV10 on a finer k-mesh": 4.53}, "agreement": "The 4 methods with dispersion agree on the sign, and span 1.03 eV, or 23% of r²SCAN+rVV10's value. RPBE, without dispersion, has the same sign as r²SCAN+rVV10."}, {"quantity": "energy of the whole removal from this site", "definition": "[the starting surface] + 4 H₂ → [the surface without its Hf atom and 4 F] + HfH₄ + 4 HF", "eV": {"r²SCAN+rVV10": 14.15, "HSE06-D3(BJ)": 13.08, "rev-vdW-DF2": 13.04, "RPBE": 10.9, "ωB97M-V": 13.67, "r²SCAN+rVV10 on a finer k-mesh": 14.16}, "agreement": "The 4 methods with dispersion agree on the sign, and span 1.11 eV, or 8% of r²SCAN+rVV10's value. RPBE, without dispersion, has the same sign as r²SCAN+rVV10."}, {"quantity": "energy to take up the last ligand from another reagent", "definition": "[the surface with 3 H on its Hf atom and 3 F fewer] + SiH₄ → [the surface with 4 H on its Hf atom and 4 F fewer] + SiH₃F", "eV": {"r²SCAN+rVV10": 1.01, "HSE06-D3(BJ)": 0.89, "rev-vdW-DF2": 0.94, "RPBE": 0.91, "ωB97M-V": 0.96, "r²SCAN+rVV10 on a finer k-mesh": 1.01}, "agreement": "The 4 methods with dispersion agree on the sign, and span 0.12 eV, or 12% of r²SCAN+rVV10's value. RPBE, without dispersion, has the same sign as r²SCAN+rVV10."}, {"quantity": "energy of the whole removal from this site by that reagent", "definition": "[the starting surface] + 4 SiH₄ → [the surface without its Hf atom and 4 F] + HfH₄ + 4 SiH₃F", "eV": {"r²SCAN+rVV10": 9.53, "HSE06-D3(BJ)": 9.08, "rev-vdW-DF2": 8.64, "RPBE": 7.01, "ωB97M-V": 9.26, "r²SCAN+rVV10 on a finer k-mesh": 9.53}, "agreement": "The 4 methods with dispersion agree on the sign, and span 0.89 eV, or 9% of r²SCAN+rVV10's value. RPBE, without dispersion, has the same sign as r²SCAN+rVV10."}], "notes": ["In the search for the surface with 3 H on its Hf atom and 3 F fewer, the learned potential met a form 0.43 eV below the given one, in which a ligand broke up or bonded to another atom than a metal's, and which DFT didn't calculate. That potential is unreliable where electrons pass to such a metal: it put a hydride on ZrF₄ 2.2 eV lower with its H moved to an F, which in r²SCAN+rVV10 is 2.7 eV higher.", "With 3 H, a form with a ligand on a neighbouring atom may lie lower.", "In the search for the surface with 4 H on its Hf atom and 4 F fewer, the learned potential met a form 0.44 eV below the given one, in which a ligand broke up or bonded to another atom than a metal's, and which DFT didn't calculate. That potential is unreliable where electrons pass to such a metal: it put a hydride on ZrF₄ 2.2 eV lower with its H moved to an F, which in r²SCAN+rVV10 is 2.7 eV higher.", "With 4 H, a form with a ligand on a neighbouring atom may lie lower.", "With 4 H, 1 H lies under the surface, and no way there was calculated. So that state's energy isn't that of binding on top.", "Around the vacancy, 1 of the surface's own O has changed site. That state's energy includes this, on which the methods can differ much."], "states": {"about": "All of these are r²SCAN+rVV10's, unless a key names another method. An atom's number is its place in the cell, and a bonded neighbour is any atom within about 1.3 times the sum of the covalent radii. A slab's gap and edges are those of the whole thin slab at its k-points, surface states and underside included, so they aren't the material's own. Where a molecule has no bound empty level, its LUMO is a state of its box. The dipole is the whole cell's, and is positive where its positive end is on top. Numbers differ from state to state. Positions are those of the reacting atom, its ligands and their bonded neighbours, or of the atoms around a vacancy, with the vacuum along +z.", "each": [{"state": "the starting surface", "formula": "Hf₂₈H₆O₅₅F₈", "other_starts_relaxed_by_dft_lie_higher_by_eV": [0.21], "bonded_neighbours_Å": {"Hf55": "F97 1.88, F72 2.07, F94 2.12, F96 2.16, F95 2.20, O81 1.94"}, "bonds_that_tie_it_to_the_surface_Å": {"Hf55": [1.94, 2.07, 2.12, 2.16, 2.2]}, "bader_charges_e": {"Hf55": 2.83}, "gap_eV": {"r²SCAN+rVV10": 4.42, "HSE06-D3(BJ)": 5.53}, "band_edges_from_the_vacuum_eV": {"r²SCAN+rVV10": {"highest_filled": -7.47, "lowest_empty": -3.05}, "HSE06-D3(BJ)": {"highest_filled": -8.19, "lowest_empty": -2.66}}, "dipole_e_Å": -0.63, "positions_Å": "Hf55 4.42 5.08 17.03; F72 5.22 3.18 17.17; O81 6.02 6.02 16.47; F94 3.00 6.65 17.15; F95 2.74 3.65 16.98; F96 3.51 5.46 15.11; F97 4.49 5.29 18.90"}, {"state": "the surface with 3 H on its Hf atom and 3 F fewer", "formula": "Hf₂₈H₉O₅₅F₅", "other_starts_relaxed_by_dft_lie_higher_by_eV": [0.14, 0.24, 0.25, 0.27], "bonded_neighbours_Å": {"Hf55": "H96 1.81, H95 1.97, H97 2.01, O81 1.93, F72 2.11, F94 2.23"}, "bonds_that_tie_it_to_the_surface_Å": {"Hf55": [1.93, 2.11, 2.23]}, "ligands'_bonds_to_metal_atoms_Å": ["H: H95–Hf55 1.97, H95–Hf84 2.11", "H: H96–Hf55 1.81", "H: H97–Hf55 2.01, H97–Hf84 2.01"], "rise_from_its_starting_place_Å": -0.28, "bader_charges_e": {"Hf55": 2.46, "H95": -0.61, "H96": -0.48, "H97": -0.59, "sum over the ligands": -1.69}, "gap_eV": {"r²SCAN+rVV10": 4.11, "HSE06-D3(BJ)": 5.06}, "dipole_e_Å": -0.69}, {"state": "the surface with 4 H on its Hf atom and 4 F fewer", "formula": "Hf₂₈H₁₀O₅₅F₄", "other_starts_relaxed_by_dft_lie_higher_by_eV": [0.21, 0.22, 0.23, 0.42], "bonded_neighbours_Å": {"Hf55": "H95 1.80, H94 1.97, H96 2.00, H97 2.16, O81 1.95, O51 2.49, F72 2.13"}, "bonds_that_tie_it_to_the_surface_Å": {"Hf55": [1.95, 2.13, 2.49]}, "ligands'_bonds_to_metal_atoms_Å": ["H: H94–Hf55 1.97, H94–Hf84 2.12", "H: H95–Hf55 1.80", "H: H96–Hf55 2.00, H96–Hf84 2.00", "H: H97–Hf55 2.16, H97–Hf79 1.95"], "rise_from_its_starting_place_Å": -0.5, "bader_charges_e": {"Hf55": 2.39, "H94": -0.61, "H95": -0.48, "H96": -0.58, "H97": -0.59, "sum over the ligands": -2.27}, "gap_eV": {"r²SCAN+rVV10": 3.73, "HSE06-D3(BJ)": 4.67}, "band_edges_from_the_vacuum_eV": {"r²SCAN+rVV10": {"highest_filled": -7.0, "lowest_empty": -3.28}, "HSE06-D3(BJ)": {"highest_filled": -7.54, "lowest_empty": -2.86}}, "dipole_e_Å": -0.73, "positions_Å": "O51 3.88 3.01 14.94; Hf55 4.37 4.86 16.53; F72 5.11 3.02 17.29; Hf79 1.85 3.23 15.12; O81 5.97 5.96 16.35; Hf84 1.89 6.92 15.39; H94 3.37 5.47 14.94; H95 4.04 5.13 18.28; H96 3.14 6.41 16.87; H97 2.60 3.66 16.87"}, {"state": "H₂", "formula": "H₂", "bonded_neighbours_Å": {"H1": "H2 0.74"}, "bader_charges_e": {"H1": 0.0, "H2": 0.0}}, {"state": "HF", "formula": "HF", "bonded_neighbours_Å": {"H1": "F2 0.92"}, "bader_charges_e": {"H1": 0.72, "F2": -0.72}}, {"state": "the surface without its Hf atom and 4 F", "formula": "Hf₂₇H₆O₅₅F₄", "other_starts_relaxed_by_dft_lie_higher_by_eV": [0.21, 0.35, 0.42], "bonded_neighbours_Å": {"F92": "Hf82 1.91", "Hf82": "F92 1.91, O81 1.96, O67 1.99, O76 2.11, O54 2.18", "Hf77": "O23 2.00, O51 2.01, O73 2.07, O76 2.15, O53 2.24, O64 2.26", "Hf72": "O23 1.98, O57 1.99, O51 2.07, O65 2.08, F80 2.23, F75 2.34", "Hf70": "F69 1.89, O55 2.01, O78 2.05, O60 2.07, O66 2.11", "Hf24": "O44 2.00, O64 2.01, O25 2.02, O51 2.08, O10 2.11, O79 2.23", "O79": "Hf48 1.99, Hf38 2.20, Hf24 2.23", "Hf38": "O34 1.99, O29 2.05, O10 2.09, O55 2.13, O79 2.20, O83 2.29, O44 2.34"}, "gap_eV": {"r²SCAN+rVV10": 4.35, "HSE06-D3(BJ)": 5.45}, "dipole_e_Å": -0.44, "positions_Å": "Hf24 4.00 3.95 12.77; Hf38 6.21 5.76 11.69; Hf70 7.59 6.55 15.21; Hf72 4.60 1.57 15.97; Hf77 2.01 3.12 15.26; O79 4.14 6.14 12.36; Hf82 1.89 7.03 15.51; F92 3.17 6.84 16.91"}, {"state": "HfH₄", "formula": "HfH₄", "bonded_neighbours_Å": {"Hf1": "H2 1.82, H4 1.82, H3 1.82, H5 1.83"}, "bader_charges_e": {"Hf1": 2.21, "H2": -0.55, "H3": -0.55, "H4": -0.55, "H5": -0.55}, "homo_lumo_gap_eV": {"r²SCAN+rVV10": 4.67, "HSE06-D3(BJ)": 5.68}, "positions_Å": "Hf1 7.76 8.15 7.89; H2 7.14 9.23 6.56; H3 7.94 9.11 9.43; H4 9.38 7.47 7.40; H5 6.59 6.77 8.17"}, {"state": "HfF₄", "formula": "HfF₄", "bonded_neighbours_Å": {"Hf1": "F5 1.89, F2 1.89, F4 1.89, F3 1.89"}, "bader_charges_e": {"Hf1": 2.78, "F5": -0.69}}, {"state": "SiH₄", "formula": "SiH₄", "bonded_neighbours_Å": {"Si1": "H2 1.48, H4 1.48, H3 1.48, H5 1.48"}, "bader_charges_e": {"Si1": 2.77, "H5": -0.69}}, {"state": "SiH₃F", "formula": "SiH₃F", "bonded_neighbours_Å": {"Si1": "H3 1.48, H2 1.48, H4 1.48, F5 1.60"}, "bader_charges_e": {"Si1": 2.96, "H4": -0.7, "F5": -0.87}}]}, "run_times": ["r²SCAN+rVV10 relaxation in our DFT code, with the learned potential PET-MAD choosing the steps, 22 runs (92 to 97 atoms): 43 to 158 s each on 16 vCPUs (AMD EPYC, AMD EPYC 9755, Intel Xeon).", "r²SCAN+rVV10 single point in our DFT code, with a search for lower electronic states, 27 runs (92 to 97 atoms): 86 to 1,033 s each on 16 vCPUs (AMD EPYC, AMD EPYC 9755, Intel Xeon).", "search for low forms with the learned potential PET-MAD and D3(BJ), 10 runs (92 to 97 atoms): 970 to 3,118 s each on 16 vCPUs (AMD EPYC, Intel Xeon).", "search for low forms with the learned potential PET-MAD and D3(BJ), 2 runs (92 to 97 atoms): 1,340 to 1,864 s each on 32 vCPUs (AMD EPYC, Intel Xeon).", "rev-vdW-DF2 single point in our DFT code, with a search for lower electronic states, 5 runs (92 to 97 atoms): 72 to 135 s each on 16 vCPUs (AMD EPYC, AMD EPYC 9755, Intel Xeon 6975P-C).", "RPBE single point in our DFT code, with a search for lower electronic states, 5 runs (92 to 97 atoms): 41 to 131 s each on 16 vCPUs (AMD EPYC, AMD EPYC 9755, Intel Xeon 6975P-C).", "HSE06-D3(BJ) single point in our DFT code, with a search for lower electronic states, 3 runs (97 atoms): 20 s each on one H100.", "ωB97M-V single point in our DFT code, with a search for lower electronic states, 3 runs (97 atoms): 48 to 52 s each on one H100.", "search for a molecule's low forms with the learned potential OrbMol-v2, 6 runs (2 to 5 atoms): 13 to 18 s each on 8 vCPUs (AMD EPYC, Intel Xeon).", "r²SCAN+rVV10 relaxation of a molecule in our DFT code, with the learned potential OrbMol-v2 choosing the steps, 6 runs (2 to 5 atoms): 10 to 37 s each on 16 vCPUs (AMD EPYC).", "r²SCAN+rVV10 single point of a molecule in our DFT code, with a search for lower electronic states, 12 runs (2 to 5 atoms): 27 to 169 s each on 8 vCPUs (AMD EPYC, Intel Xeon).", "rev-vdW-DF2 single point of a molecule in our DFT code, with a search for lower electronic states, 6 runs (2 to 5 atoms): 16 to 40 s each on 8 vCPUs (AMD EPYC).", "RPBE single point of a molecule in our DFT code, with a search for lower electronic states, 6 runs (2 to 5 atoms): 8 to 22 s each on 8 vCPUs (AMD EPYC).", "HSE06-D3(BJ) single point of a molecule in our DFT code, with a search for lower electronic states, 5 runs (2 to 5 atoms): 19 to 55 s each on 8 vCPUs (AMD EPYC).", "ωB97M-V single point of a molecule in our DFT code, with a search for lower electronic states, 5 runs (2 to 5 atoms): 66 to 215 s each on 8 vCPUs (AMD EPYC).", "HSE06-D3(BJ) single point in our DFT code, with a search for lower electronic states (92 atoms): 20 s on one H200.", "ωB97M-V single point in our DFT code, with a search for lower electronic states (92 atoms): 46 s on one H200.", "HSE06-D3(BJ) single point of a molecule in our DFT code, with a search for lower electronic states (5 atoms): 11 s on one H200.", "ωB97M-V single point of a molecule in our DFT code, with a search for lower electronic states (5 atoms): 17 s on one H100.", "HSE06-D3(BJ) single point in our DFT code, with a search for lower electronic states (92 atoms): 822 s on 16 vCPUs (AMD EPYC 9755).", "ωB97M-V single point in our DFT code, with a search for lower electronic states (92 atoms): 2,588 s on 16 vCPUs (AMD EPYC)."]}